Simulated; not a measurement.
{"formula": "NaLa2InSe4", "space_group": "P2/m", "property": "orbital make-up of the electronic states", "method": {"name": "r²SCAN+rVV10, with Löwdin's projections of the states", "program": "our DFT code", "known_error": "In our tests on 61 crystals, our DFT code and VASP agreed within 0.05 eV on a centre and 1 point on a share nine times in ten, but another choice of orbitals often changes a share by 10 to 60% of itself, and typically moves a centre by 0.1 eV, or by 0.3 for an early metal's d and 0.7 for a metal's p."}, "notes": ["Our DFT code projects the states on free atoms' orbitals, made orthogonal by Löwdin's method, and our own script averages over energy, so counts and shares are approximate.", "A shell's centre is the mean energy of the middle 80% of its filled states, over all its element's atoms, and its marks are the means around their 10% and 90% points. Its count includes its share of the bonds, so a formally empty shell has one too.", "Energies are from the valence-band top, and states are counted down to −12 eV, or −17 for La 5d, In 5s, In 5p and Se 4p. A shell may have gaps between its marks, so its centre is a mean and needn't be a level. Weight in a distant band can pull a mark far out, and the centre too.", "The shares of the highest filled and the lowest empty state are means over any states that are degenerate with them. Those within 0.3 eV can differ, since a flatter band nearby can outweigh that state.", "The rest of the states lies in shells that aren't named, such as most elements' outer s, or in no orbital, as between the atoms. Most metals' empty p shells aren't projected on, so their neighbours' counts and shares take in part of that weight.", "The d shell of La is wide enough to take in part of the neighbours' states, so its weight in the filled states can be too high.", "The f shell of La is empty in the free atom, so its count is mixed in from other states, and its weight in the filled states depends much on the projection.", "r²SCAN puts the empty f levels of La too low, so their share of the lowest empty states can be too high.", "These states are calculated without spin–orbit coupling, which would split In 5p and Se 4p."], "caution": "The crystal's structure or ground state is in some doubt; see the notes after the results.", "values": {"filled_shells": {"La 5d": {"electrons_per_atom": 1.7, "centre_eV": null, "lower_mark_eV": null, "upper_mark_eV": -1.8}, "La 4f": {"electrons_per_atom": 0.2, "centre_eV": -2.32, "lower_mark_eV": -3.3, "upper_mark_eV": -1.2}, "In 5s": {"electrons_per_atom": 1.9, "centre_eV": -3.2, "lower_mark_eV": -5.4, "upper_mark_eV": -0.7}, "In 5p": {"electrons_per_atom": 1.0, "centre_eV": null, "lower_mark_eV": null, "upper_mark_eV": -2.6}, "Se 4p": {"electrons_per_atom": 4.7, "centre_eV": -2.88, "lower_mark_eV": -4.0, "upper_mark_eV": -1.9}}, "shares_within_0.3_eV_of_the_valence_band_top_percent": {"Se 4p": 48, "In 5s": 37, "La 4f": 7, "La 5d": 3, "In 5p": 1, "the rest": 4}, "shares_within_0.3_eV_of_the_conduction_band_bottom_percent": {"La 5d": 73, "Se 4p": 10, "La 4f": 6, "In 5p": 1, "the rest": 10}, "shares_of_the_highest_filled_state_percent": {"Se 4p": 51, "In 5s": 38, "La 4f": 9, "the rest": 3}, "shares_of_the_lowest_empty_state_percent": {"La 5d": 81, "Se 4p": 8, "the rest": 11}}, "structure": {"cell": {"a": 7.569, "b": 4.365, "c": 7.691, "beta": 109.26}, "sites": [["Na", "1a", 0, 0, 0], ["La", "1f", 0, 0.5, 0.5], ["La", "1g", 0.5, 0, 0.5], ["In", "1e", 0.5, 0.5, 0], ["Se", "2m", 0.2404, 0, 0.7255], ["Se", "2n", 0.2541, 0.5, 0.2698]], "relaxed_in": "r²SCAN+rVV10", "starting_structure": "a calculated one from the Alexandria database"}, "ground_state": {"method": "r²SCAN+rVV10", "program": "our DFT code", "energy_above_hull_meV_per_atom": 77, "magnetic_order": "none"}, "notes_on_the_results": {"notes": ["Part of La 5d lies far down, among the s bands, which pull its lower mark down to −11.3 eV, and can pull its centre too, which comes out at −3.82 eV, so neither is given as a value.", "Part of In 5p lies far down, among the s bands, which pull its lower mark down to −12.8 eV, and can pull its centre too, which comes out at −4.47 eV, so neither is given as a value.", "The remaining notes are on the crystal's structure and ground state.", "At its size, the gap in r²SCAN+rVV10 is typically 20 to 40% too narrow, by our tests, and can be under half the real one."]}, "run_times": {"this_property": ["Our DFT code, r²SCAN+rVV10 single point with density of states (8 atoms, 96 k-points, 832-point k-mesh for the density of states): 26 s on 16 vCPUs (Intel Xeon)."]}}